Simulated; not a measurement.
{"formula": "Nb2RuPtSn2", "space_group": "I-42d", "property": "surface energy and band edges", "of": {"face": "(1 0 1)", "termination": "half a plane of NbSn, with Pt at 0.70 Å, NbSn at 1.42 Å and Ru at 2.08 Å beneath it as cut"}, "method": {"name": "r²SCAN on a slab, with HSE06 for the band edges that are marked so", "program": "dft", "known_error": "In our tests on ten faces, ionisation energies were on average 0.4 eV off in HSE06 and 0.8 in r²SCAN, and up to 1.1 and 1.7 too low (MgO), and seven faces' affinities 0.3 and 0.4 eV off on average, and up to 0.9 and 1.2; the surface energy is untested."}, "notes": ["The band edges given are the crystal's own.", "The surface stress is rough: in our test on one face of a metal, it went from 0.8 to 1.9 N/m with the mesh and the thickness.", "The cut leaves half of one plane on each side, and a face that ends in a whole plane can have very different values.", "The slab is bare and stoichiometric. A learned potential (PET-OMat) chose its cut and starting positions, from which r²SCAN relaxed it, with its middle held. A reconstruction may have been missed.", "The values leave out spin–orbit coupling.", "The remaining notes are on the crystal's structure and ground state.", "In an intermetallic compound, boride, carbide or silicide of a transition metal, the gap in r²SCAN can be too wide as well as too narrow."], "caution": "Some of these results are doubtful; see the notes after them.", "values": {"surface_energy_J_per_m2": 2.24, "ionisation_energy_eV": 4.66, "electron_affinity_eV": 3.9, "ionisation_energy_hse06_eV": 4.74, "electron_affinity_hse06_eV": 3.6, "work_function_eV": 4.26, "gap_at_face_eV": 0.0, "tensile_surface_stress_averaged_over_directions_N_per_m": 1.6, "outer_atoms_move_out_from_slab_middle_A": {"Nb": -0.23, "Sn": 0.03}}, "structure": {"cell": {"a": 6.215, "c": 12.394}, "sites": [["Nb", "8d", 0.241, 0.25, 0.125], ["Ru", "4a", 0, 0, 0], ["Pt", "4b", 0, 0, 0.5], ["Sn", "8d", 0.7531, 0.25, 0.125]], "relaxed_in": "r²SCAN", "starting_structure": "a calculated one from the Open Quantum Materials Database", "slab": {"atoms": 72, "thickness_A": 16.7, "surface_cell": {"a": 6.21, "b": 13.87, "gamma": 90.0}}}, "ground_state": {"method": "r²SCAN", "program": "dft", "energy_above_hull_meV_per_atom": 0, "magnetic_order": "none"}, "notes_on_the_results": {"notes": ["The face has states of its own at the Fermi level. Moments or a larger reconstruction could open a gap and lower the energy.", "The band edges in HSE06 rest on its gap for the crystal, of 1.15 eV. In our tests on eight semiconductors of Ru or Ir, HSE06's gaps were 0.3 eV wider than measured on average, and r²SCAN's were the nearer in six.", "HSE06 was run on a mesh that is coarse for a slab with no gap, so its band edges are less sure.", "The cut breaks 13.9 Nb–Sn (3.10 to 3.18 Å), 7.0 Nb–Pt (2.72 Å), 7.0 Pt–Sn (2.70 Å), 2.3 Nb–Ru (2.66 Å) and 2.3 Ru–Sn (2.68 Å) bonds per nm², for the two new faces together.", "Another cut of this face gives 2.2 J/m², as the mean of its two sides.", "Another cut of this face gives 2.19 J/m², as the mean of its two sides."]}, "run_times": {"this_property": ["The learned potential PET-OMat, first guess at the structure, which DFT may not use (12 atoms): 6 s on 4 vCPUs (AMD EPYC).", "The learned potential PET-OMat, screening and relaxations of candidate slabs, 4 runs (at most 128 atoms): from 33 s (1 face) to 4.7 min (12 faces) on 16 vCPUs (AMD EPYC), summing to 7.2 min.", "r²SCAN relaxation in a fixed cell, 18 runs (cell with vacuum): from 31 s (24 atoms, 16 k-points, 9 steps) to 6.6 min (72 atoms, 20 k-points, 6 steps) on 16 vCPUs, summing to 41 min.", "r²SCAN single point, 33 runs: from 22 s (48 atoms, 8 k-points, cell with vacuum) to 7.3 min (72 atoms, 45 k-points, cell with vacuum) on 16 vCPUs, summing to 84 min.", "r²SCAN single point, 3 runs: from 51 s (24 atoms, 16 k-points, cell with vacuum) to 59 s (12 atoms, 140 k-points) on 4 vCPUs (Intel Xeon), summing to 2.8 min.", "r²SCAN single point with band energies (60 atoms, 64 k-points, bands at 20 k-points, cell with vacuum): 11 min on 16 vCPUs (Intel Xeon).", "r²SCAN single point with band energies (12 atoms, 75 k-points, bands at 1 k-point): 14 s on 4 vCPUs (Intel Xeon).", "HSE06 single point with band energies (12 atoms, 75 k-points, bands at 3 k-points): 87 s on 16 vCPUs (Intel Xeon).", "HSE06 single point, 6 runs (cell with vacuum): from 3.7 min (36 atoms, 9 k-points) to 20 min (48 atoms, 8 k-points) on 16 vCPUs (Intel Xeon), summing to 50 min.", "Together these used 52 vCPU-hours.", "These runs were for 6 cuts of its faces together."]}}